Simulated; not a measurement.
{"formula": "Cs2TlI3", "space_group": "Immm", "property": "Bader charges", "method": {"name": "r²SCAN+rVV10, with Bader's analysis of the density", "program": "our DFT code", "known_error": "In our tests on over 100 crystals, our DFT code's and VASP's mean charges of an element differed by 0.01 e in the median, and by about 0.3 e at most, in perchlorates, where our DFT code's match a calculation with all the electrons."}, "notes": ["A Bader charge is not an oxidation state: in a salt it's usually smaller, and in an alloy it also counts how the atoms share the space.", "Our own script averages the atoms' charges, and gives any maximum of the density on a bond between two like atoms of a non-metal or metalloid to those atoms.", "The values leave out spin–orbit coupling.", "The remaining notes are on the crystal's structure and ground state.", "Without spin–orbit coupling, the gap in r²SCAN+rVV10 of a halide of Tl or Pb is typically about 10% too narrow.", "With spin–orbit coupling a gap in r²SCAN+rVV10 is usually too narrow, so it needn't be nearer the real one than the gap without."], "structure": {"cell": {"a": 5.222, "b": 7.447, "c": 15.826}, "sites": [["Cs", "4i", 0, 0, 0.329], ["Tl", "2a", 0, 0, 0], ["I", "2d", 0.5, 0, 0.5], ["I", "4j", 0.5, 0, 0.1502]], "relaxed_in": "r²SCAN+rVV10", "starting_structure": "a calculated one from the Alexandria database"}, "values": {"mean_charges_e": {"Cs": 0.81, "Tl": 0.62, "I": -0.74}, "mean_basin_volumes_Å3": {"Cs": 41.4, "Tl": 36.7, "I": 59.7}}, "ground_state": {"method": "r²SCAN+rVV10", "program": "our DFT code", "energy_above_hull_meV_per_atom": 51, "magnetic_order": "none"}, "notes_on_the_results": {"notes": ["The basins leave out 3% of the cell, where the density is under 0.001 electrons per bohr³."]}, "run_times": {"this_property": ["Our DFT code, r²SCAN+rVV10 single point with Bader charges (6 atoms, 135 k-points): 35 s on 4 vCPUs (Intel Xeon)."]}}